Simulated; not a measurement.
{"material": "amorphous SiO₂/largely crystalline HfO₂ with an oxide layer of 75% Lu and 25% Ca", "family": "dipole layers between amorphous silica and largely crystalline hafnia", "design": {"dopant": "Ca", "codopant": "Lu", "share": 75}, "added_cations_1e14_per_cm2": {"Ca": 1.81, "Lu": 5.44}, "method": "Learned potentials made this structure. NEP89 quenched the two films, and PET-MAD relaxed them, and then, with every mass set to 25 u, melted the middle of the stack at 5000 K, held it at 3200 K for 4.5 ps, cooled it to 1400 K in 9 ps and then to 100 K, and relaxed it. r²SCAN at 500 eV (PAW, Γ point, dipole correction) then relaxed it for up to 12 steps, towards 0.12 eV/Å. Atoms tagged 0 stayed where the potentials put them, and those tagged 2 moved as one body. The undoped stacks' and crystalline oxides' values were calculated beforehand in the DFT code, with the same PAW files. A threshold shift is the vacuum step of a blank, which is the same stack with a layer of HfO₂, less this stack's.", "check_against_measurements": "This method missed its check: for six elements, differences between mean shifts were 0.32 V off, where 0.25 was allowed and predicting no change gives 0.44. That supports a large change's direction, and not its size. The other quantities are unchecked. No measured shift was compared for Ca. No measured shift was compared for Lu.", "limits": "There is no silicon channel, gate metal or fixed charge, and the layer was put at the interface by hand. The potentials have no explicit long-range electrostatics. PET-MAD's energies favour large dipoles more than r²SCAN's do, so it probably exaggerates differences between layers. The slab's free faces can set its gap. The melt's height is fixed by an assumed volume for each oxide, which the added thickness mostly repeats.", "note": "This is one small glass. Its step scatters from glass to glass by 0.6 to 1.2 V, depending on the layer, so only the mean of many is a prediction. A state's shares are as the DFT code divides it among the atoms, and another division would give other shares.", "zero_of_the_shifts": "The blank only adds HfO₂ to HfO₂, which should shift nothing, yet its vacuum step lies 0.26 ± 0.05 V from that of the stack with no layer, for an unknown cause. So the zero of these shifts is unsure by about that much, and those from the blank were mostly more negative than the measured ones.", "threshold_shift_of_all_cells_V": {"mean": -0.442, "standard_error": 0.078, "cells": 128, "mean_from_the_stack_with_no_layer": -0.178}, "r2SCAN": {"vacuum_step_hafnia_less_silica_eV": -1.114, "slab_gap_eV": 3.776, "highest_filled_state_shares": {"O": 0.94, "Si": 0.03, "Hf": 0.0, "Lu": 0.03, "Ca": 0.0}, "lowest_empty_state_shares": {"O": 0.58, "Si": 0.05, "Hf": 0.3, "Lu": 0.05, "Ca": 0.02}, "threshold_shift_V": 0.138, "largest_force_left_eV_per_angstrom": 0.111, "dopants": {"Ca": {"effective_coordination_number": 4.66, "oxygen_bond_angstrom": 2.382, "share_of_its_oxygens_on_Si": 0.82, "share_of_its_oxygens_on_Hf": 0.18}, "Lu": {"effective_coordination_number": 5.29, "oxygen_bond_angstrom": 2.212, "share_of_its_oxygens_on_Si": 0.57, "share_of_its_oxygens_on_Hf": 0.43}}, "Si_O_Si_bridges": 39, "oxygens_on_one_Si": 18, "O_O_bonds": 0}, "structure_from_the_learned_potentials": {"cell_angstrom": [10.5, 10.5, 29.0], "elements": "O O O O O O Si O Si Si Si O O O O O Si Si Si O O O O O O Si Si Si O O O Si O O O O Si O O O O Si O O O O Si Si O O Si Si O O Si O O O O O Si Si Si Si O O O Si O O O Si O O Hf O O Hf O Hf O O O Hf O Hf O O O O Hf O Hf Hf Hf Hf O O O O O O Hf O O O Hf O Hf O O O O Hf O O Hf Hf O O O Hf O O Hf O Hf O O O Hf Hf O O O Hf Hf O O O O Hf O O O Lu Lu O Lu O O Ca O O O O Lu Lu Lu O O Ca O", "tags": "1011100110110100010100100110001000010111100100001000111100111110010101012111221222212211122121112112112221111211222212122112211221112212211122211111111111111111111", "positions_angstrom": [[7.804, 2.598, 9.859], [5.072, 6.774, 6.461], [5.47, 6.486, 10.031], [9.545, 6.748, 12.088], [0.16, 8.814, 13.942], [7.881, 7.636, 6.124], [1.552, 8.604, 6.466], [8.201, 7.911, 10.205], [4.531, 5.246, 9.622], [4.148, 9.952, 6.299], [7.74, 9.396, 10.842], [6.186, 8.783, 10.996], [2.979, 3.093, 6.368], [8.034, 3.286, 14.732], [3.766, 5.393, 8.191], [9.77, 1.144, 8.556], [4.413, 2.364, 6.6], [5.212, 1.127, 15.166], [8.202, 1.289, 8.959], [3.336, 5.32, 10.703], [1.189, 4.68, 7.95], [5.832, 3.13, 6.292], [4.23, 9.869, 12.611], [2.469, 7.542, 7.331], [9.342, 5.638, 5.403], [3.216, 9.627, 11.403], [7.533, 3.977, 13.321], [9.357, 4.074, 5.849], [6.7, 7.83, 8.315], [0.802, 9.751, 7.33], [1.216, 6.673, 9.758], [0.252, 5.694, 8.811], [4.373, 0.968, 5.751], [9.897, 6.681, 7.811], [2.63, 5.498, 5.868], [3.248, 5.107, 14.17], [3.447, 0.871, 8.753], [7.603, 5.155, 10.755], [1.798, 10.047, 12.032], [5.462, 3.936, 9.856], [9.022, 4.278, 12.637], [7.42, 2.819, 6.572], [1.883, 1.278, 8.57], [6.684, 5.29, 13.785], [0.444, 3.66, 5.762], [4.423, 2.023, 8.188], [1.805, 4.212, 6.493], [0.62, 0.262, 8.569], [8.598, 9.754, 12.103], [3.784, 10.035, 7.891], [9.432, 7.019, 6.27], [6.34, 7.835, 6.738], [3.78, 1.858, 14.885], [9.967, 4.932, 10.022], [6.605, 7.586, 9.882], [1.732, 6.303, 12.383], [8.34, 2.939, 5.163], [7.462, 1.465, 7.505], [4.614, 7.613, 14.907], [3.629, 0.331, 10.292], [2.358, 6.604, 10.912], [9.129, 5.401, 11.348], [1.75, 5.087, 13.515], [3.541, 6.37, 6.916], [8.438, 3.956, 7.248], [7.61, 0.006, 9.691], [2.795, 9.296, 5.594], [6.883, 3.684, 10.611], [5.598, 9.187, 6.174], [0.398, 9.792, 9.838], [0.24, 7.899, 5.727], [0.425, 10.178, 14.773], [7.778, 3.118, 21.818], [9.615, 10.439, 15.732], [2.28, 6.944, 19.596], [3.873, 10.396, 17.951], [7.777, 10.12, 21.819], [3.939, 1.365, 22.316], [1.137, 8.653, 20.315], [1.274, 6.614, 23.411], [7.821, 1.367, 23.776], [10.306, 6.616, 22.017], [10.305, 3.116, 22.019], [7.653, 3.027, 19.793], [2.568, 4.864, 23.787], [1.274, 3.114, 23.411], [0.272, 6.599, 18.948], [0.668, 2.534, 16.359], [6.77, 10.113, 17.999], [7.821, 4.866, 23.774], [6.528, 3.113, 23.405], [1.938, 8.646, 18.082], [9.191, 4.865, 22.303], [4.99, 5.416, 18.452], [4.96, 5.757, 14.741], [7.92, 10.271, 19.678], [0.128, 1.364, 23.831], [8.729, 4.733, 20.072], [8.802, 8.382, 19.997], [5.382, 1.363, 23.837], [6.06, 3.585, 18.651], [0.831, 3.574, 19.195], [1.274, 10.113, 23.411], [0.127, 4.866, 23.833], [2.528, 6.618, 21.83], [3.102, 8.054, 10.886], [7.197, 3.646, 16.63], [3.546, 6.681, 17.889], [5.191, 1.344, 18.411], [10.304, 10.114, 22.02], [0.512, 5.293, 14.548], [3.79, 1.303, 20.189], [5.052, 10.114, 22.024], [6.528, 6.613, 23.405], [2.568, 1.368, 23.788], [5.381, 8.363, 23.836], [8.112, 9.455, 16.53], [9.191, 1.365, 22.304], [9.035, 1.484, 20.188], [2.526, 3.119, 21.828], [7.779, 6.618, 21.818], [8.537, 6.297, 18.813], [6.479, 1.293, 19.949], [2.569, 8.367, 23.785], [3.94, 8.364, 22.314], [9.43, 10.327, 18.312], [10.491, 8.616, 18.656], [5.381, 4.864, 23.836], [7.82, 8.366, 23.773], [6.524, 6.465, 18.923], [2.658, 10.014, 19.688], [2.561, 3.022, 19.657], [0.127, 8.363, 23.833], [5.052, 3.114, 22.024], [3.553, 4.932, 19.967], [6.528, 10.113, 23.406], [9.192, 8.364, 22.303], [9.021, 7.861, 17.312], [6.288, 0.878, 14.023], [1.516, 3.549, 13.02], [5.052, 6.613, 22.022], [3.939, 4.864, 22.315], [2.526, 10.12, 21.829], [3.728, 8.307, 20.173], [0.611, 1.094, 13.97], [10.418, 3.087, 14.456], [5.866, 9.296, 13.774], [1.576, 1.016, 18.801], [10.296, 2.006, 18.239], [5.882, 1.906, 16.483], [4.881, 10.076, 15.597], [2.596, 1.502, 12.91], [1.812, 10.014, 15.707], [6.67, 3.206, 12.176], [8.25, 2.52, 17.871], [7.516, 8.455, 14.968], [0.032, 8.871, 11.688], [2.449, 1.462, 16.56], [3.461, 8.719, 16.508], [3.637, 2.719, 17.961], [5.49, 4.936, 16.473], [9.394, 7.01, 14.401], [8.308, 5.158, 17.188]]}, "structure_after_r2SCAN": {"cell_angstrom": [10.5, 10.5, 29.0], "elements": "O O O O O O Si O Si Si Si O O O O O Si Si Si O O O O O O Si Si Si O O O Si O O O O Si O O O O Si O O O O Si Si O O Si Si O O Si O O O O O Si Si Si Si O O O Si O O O Si O O Hf O O Hf O Hf O O O Hf O Hf O O O O Hf O Hf Hf Hf Hf O O O O O O Hf O O O Hf O Hf O O O O Hf O O Hf Hf O O O Hf O O Hf O Hf O O O Hf Hf O O O Hf Hf O O O O Hf O O O Lu Lu O Lu O O Ca O O O O Lu Lu Lu O O Ca O", "tags": "1011100110110100010100100110001000010111100100001000111100111110010101012111221222212211122121112112112221111211222212122112211221112212211122211111111111111111111", "positions_angstrom": [[7.824, 2.607, 9.841], [5.072, 6.774, 6.461], [5.514, 6.469, 10.024], [9.537, 6.753, 12.118], [0.278, 8.919, 13.93], [7.881, 7.636, 6.124], [1.552, 8.604, 6.466], [8.315, 7.87, 10.094], [4.554, 5.25, 9.609], [4.148, 9.952, 6.299], [7.877, 9.336, 10.767], [6.334, 8.704, 11.014], [2.979, 3.093, 6.368], [8.176, 3.346, 14.628], [3.766, 5.393, 8.191], [9.77, 1.144, 8.556], [4.413, 2.364, 6.6], [5.478, 1.309, 14.94], [8.202, 1.289, 8.959], [3.363, 5.349, 10.693], [1.189, 4.68, 7.95], [5.832, 3.13, 6.292], [4.4, 9.907, 12.513], [2.469, 7.542, 7.331], [9.342, 5.638, 5.403], [3.336, 9.621, 11.37], [7.613, 3.998, 13.238], [9.357, 4.074, 5.849], [6.7, 7.83, 8.315], [0.802, 9.751, 7.33], [1.246, 6.698, 9.701], [0.252, 5.694, 8.811], [4.373, 0.968, 5.751], [9.897, 6.681, 7.811], [2.63, 5.498, 5.868], [3.312, 5.331, 14.068], [3.447, 0.871, 8.753], [7.633, 5.198, 10.687], [1.928, 9.987, 12.024], [5.484, 3.935, 9.81], [9.082, 4.235, 12.503], [7.42, 2.819, 6.572], [1.883, 1.278, 8.57], [6.798, 5.331, 13.709], [0.444, 3.66, 5.762], [4.423, 2.023, 8.188], [1.805, 4.212, 6.493], [0.62, 0.262, 8.569], [8.663, 9.697, 12.073], [3.784, 10.035, 7.891], [9.432, 7.019, 6.27], [6.34, 7.835, 6.738], [4.036, 2.004, 14.608], [10.006, 4.938, 10.023], [6.694, 7.524, 9.875], [1.76, 6.485, 12.3], [8.34, 2.939, 5.163], [7.462, 1.465, 7.505], [4.867, 7.805, 14.685], [3.668, 0.389, 10.29], [2.414, 6.668, 10.824], [9.154, 5.434, 11.324], [1.824, 5.231, 13.407], [3.541, 6.37, 6.916], [8.438, 3.956, 7.248], [7.637, -0.01, 9.68], [2.795, 9.296, 5.594], [6.912, 3.717, 10.563], [5.598, 9.187, 6.174], [0.415, 9.815, 9.855], [0.24, 7.899, 5.727], [0.608, 10.362, 14.596], [8.004, 3.436, 21.577], [9.792, 10.744, 15.514], [2.492, 7.249, 19.368], [4.086, 10.706, 17.695], [8.004, 10.437, 21.578], [4.166, 1.682, 22.075], [1.364, 8.954, 20.089], [1.5, 6.931, 23.17], [8.048, 1.684, 23.535], [10.532, 6.933, 21.776], [10.532, 3.433, 21.778], [7.886, 3.339, 19.562], [2.795, 5.182, 23.546], [1.501, 3.431, 23.17], [0.504, 6.911, 18.696], [0.911, 2.711, 16.102], [6.982, 10.392, 17.803], [8.048, 5.184, 23.533], [6.755, 3.431, 23.164], [2.173, 8.956, 17.864], [9.418, 5.182, 22.062], [5.194, 5.733, 18.252], [5.066, 5.936, 14.56], [8.142, 10.579, 19.454], [0.354, 1.682, 23.59], [8.95, 5.054, 19.802], [9.04, 8.691, 19.763], [5.608, 1.681, 23.596], [6.279, 3.892, 18.437], [1.052, 3.875, 18.918], [1.501, 10.431, 23.17], [0.354, 5.183, 23.592], [2.754, 6.935, 21.588], [3.219, 8.085, 10.747], [7.359, 3.959, 16.439], [3.773, 7.0, 17.656], [5.409, 1.643, 18.2], [10.53, 10.431, 21.779], [0.582, 5.375, 14.433], [4.039, 1.601, 19.949], [5.279, 10.432, 21.783], [6.755, 6.93, 23.164], [2.795, 1.685, 23.547], [5.608, 8.68, 23.595], [8.297, 9.754, 16.318], [9.418, 1.682, 22.063], [9.268, 1.797, 19.949], [2.753, 3.436, 21.587], [8.005, 6.936, 21.577], [8.761, 6.603, 18.532], [6.718, 1.608, 19.718], [2.796, 8.684, 23.544], [4.167, 8.681, 22.073], [9.636, 10.628, 18.072], [10.721, 8.927, 18.423], [5.608, 5.181, 23.595], [8.047, 8.683, 23.532], [6.754, 6.773, 18.667], [2.893, 10.313, 19.452], [2.763, 3.311, 19.412], [0.354, 8.68, 23.592], [5.279, 3.432, 21.783], [3.767, 5.237, 19.741], [6.755, 10.43, 23.165], [9.418, 8.682, 22.062], [9.274, 8.164, 17.06], [6.575, 1.051, 13.811], [1.655, 3.709, 12.853], [5.279, 6.931, 21.781], [4.166, 5.181, 22.074], [2.753, 10.438, 21.588], [3.964, 8.618, 19.934], [0.76, 1.213, 13.683], [10.524, 3.161, 14.241], [6.182, 9.452, 13.532], [1.807, 1.327, 18.603], [10.517, 2.282, 17.982], [6.083, 2.161, 16.249], [5.198, 10.264, 15.399], [2.738, 1.606, 12.677], [2.021, 10.265, 15.484], [6.684, 3.266, 12.123], [8.489, 2.879, 17.639], [7.716, 8.63, 14.857], [0.147, 8.821, 11.717], [2.718, 1.722, 16.337], [3.703, 8.974, 16.271], [3.854, 3.027, 17.728], [5.625, 5.2, 16.303], [9.506, 7.095, 14.553], [8.497, 5.517, 16.857]]}, "run_times": ["melt and quench of 2 cells with the learned potential PET-MAD, 64 runs (163 atoms): 2,431 to 6,362 s each on 4 vCPUs (AMD EPYC, Intel Xeon).", "r²SCAN relaxation, 128 runs (163 atoms): 152 to 1,458 s each on 16 vCPUs (AMD EPYC, Intel Xeon).", "HSE06 single point, 4 runs (163 atoms): 861 to 1,273 s each on 16 vCPUs (AMD EPYC, Intel Xeon)."]}